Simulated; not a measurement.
{"formula": "YPd5Si", "space_group": "P4/mmm", "property": "plasma frequency and Fermi velocity", "method": {"name": "r²SCAN", "program": "The DFT code and BoltzTraP2 26.3.1", "known_error": "In our tests on 28 metals, its plasma frequencies missed the measured ones by 13% in the median and were mostly too high, most of all in the magnets Fe and FeSn, at 1.7 and 2.6 times the measured."}, "notes": ["BoltzTraP2 interpolated the bands from 175 irreducible k-points. The sums over the Fermi surface are at 300 K, without spin–orbit coupling. The plasma frequency is Drude's, unscreened. All electrons are taken to have one mean free path λ, which isn't calculated. Correlations that make electrons heavier are left out."], "values": {"plasma_frequency_eV": 3.89, "rms_fermi_velocity_1e5_m_per_s": 8.29, "resistivity_times_mean_free_path_1e-16_ohm_m2": 27.3, "lowest_plasma_frequency_eV": 3.44, "highest_plasma_frequency_eV": 4.09, "resistivity_times_mean_free_path_along_best_axis_1e-16_ohm_m2": 24.8, "resistivity_times_mean_free_path_along_worst_axis_1e-16_ohm_m2": 34.1}, "structure": {"cell": {"a": 4.009, "c": 7.101}, "sites": [["Y", "1a", 0, 0, 0], ["Pd", "1c", 0.5, 0.5, 0], ["Pd", "4i", 0, 0.5, 0.3016], ["Si", "1d", 0.5, 0.5, 0.5]], "relaxed_in": "r²SCAN", "starting_structure": "a calculated one from the Alexandria database"}, "ground_state": {"method": "r²SCAN", "program": "dft", "energy_above_hull_meV_per_atom": 0, "magnetic_order": "none"}, "notes_on_the_results": {"notes": ["The plasma frequency is 4.09 eV in the ab plane and 3.44 along c, with a root mean square of 3.89. On their own k-mesh, these sums have 0.14 states per eV and atom at the Fermi level.", "The resistivity times λ is 24.8 × 10⁻¹⁶ Ω m² in the ab plane and 34.1 along c, with a harmonic mean of 27.3."]}, "run_times": {"this_property": ["r²SCAN single point with band energies, 2 runs (7 atoms, 384 k-points): 11 s (bands at 75 k-points) and 12 s (bands at 175 k-points) on 4 vCPUs (AMD EPYC).", "r²SCAN single point with band energies (7 atoms, 384 k-points, bands at 320 k-points): 9 s on 16 vCPUs (AMD EPYC).", "BoltzTraP2, band interpolation and Boltzmann transport, 2 runs (7 atoms, 3 bands): 11 s (75 irreducible k-points) and 11 s (175 irreducible k-points) on 4 vCPUs (AMD EPYC).", "Together these used 5.4 vCPU-minutes."]}}